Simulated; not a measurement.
{"formula": "SmMgTl", "space_group": "P-62m", "property": "plasma frequency and Fermi velocity", "method": {"name": "r²SCAN", "program": "Our DFT code and BoltzTraP2 26.3.1", "known_error": "In our tests on 28 metals, its plasma frequencies missed the measured ones by 13% in the median and were mostly too high, most of all in the magnets Fe and FeSn, at 1.7 and 2.6 times the measured."}, "notes": ["BoltzTraP2 interpolated the bands from 209 irreducible k-points. The sums over the Fermi surface are at 300 K, without spin–orbit coupling. The plasma frequency is Drude's, unscreened. All electrons are taken to have one mean free path λ, which isn't calculated. Correlations that make electrons heavier are left out.", "The remaining notes are on the crystal's structure and ground state.", "Sm is calculated as trivalent, with its 4f electrons held in the core, so their moment and levels are left out. Its PAW file is pslibrary's, regenerated with an added f projector that was set by agreement with VASP.", "The ground state's values with spin–orbit coupling are our DFT code's without it, plus the changes that VASP finds in r²SCAN, since our DFT code can't add it with our PAW files that hold 4f electrons in the core."], "caution": "Some of these results are doubtful; see the notes after them.", "structure": {"cell": {"a": 7.632, "c": 4.693}, "sites": [["Sm", "3f", 0.4273, 0, 0], ["Mg", "3g", 0.7573, 0, 0.5], ["Tl", "1a", 0, 0, 0], ["Tl", "2d", "1/3", "2/3", 0.5]], "relaxed_in": "r²SCAN", "starting_structure": "a measured one from the Crystallography Open Database"}, "values": {"plasma_frequency_eV": 1.27, "rms_fermi_velocity_1e5_m_per_s": 4.08, "resistivity_times_mean_free_path_1e-16_ohm_m2": 134, "lowest_plasma_frequency_eV": 0.95, "highest_plasma_frequency_eV": 1.74, "resistivity_times_mean_free_path_along_best_axis_1e-16_ohm_m2": 74.7, "resistivity_times_mean_free_path_along_worst_axis_1e-16_ohm_m2": 221}, "ground_state": {"method": "r²SCAN", "program": "our DFT code", "energy_above_hull_meV_per_atom": 0, "magnetic_order_without_4f_moments": "none"}, "notes_on_the_results": {"notes": ["The plasma frequency is 0.95 eV in the ab plane and 1.74 along c, with a root mean square of 1.27. On their own k-mesh, these sums have 0.098 states per eV and atom at the Fermi level.", "The resistivity times λ is 221 × 10⁻¹⁶ Ω m² in the ab plane and 74.7 along c, with a harmonic mean of 134.", "In this method it has few carriers, whose number rests on a slight overlap of the bands, so these figures are only rough.", "The remaining notes are on the crystal's structure and ground state.", "Learned potentials relaxed some other structures of this formula and put them higher, and DFT didn't calculate them, so one may still be lower."]}, "run_times": {"this_property": ["Our DFT code, r²SCAN single point with band energies (9 atoms, 225 k-points, bands at 42 k-points): 19 s on 4 vCPUs (AMD EPYC).", "Our DFT code, r²SCAN single point with band energies, 4 runs (9 atoms, 225 k-points): from 11 s (bands at 96 k-points) to 20 s (bands at 320 k-points) on 16 vCPUs (AMD EPYC), summing to 61 s.", "BoltzTraP2, band interpolation and Boltzmann transport, 3 runs (9 atoms, 6 bands): from 3 s (42 irreducible k-points) to 3 s (209 irreducible k-points) on 4 vCPUs (AMD EPYC), summing to 9 s.", "Together these used 18 vCPU-minutes."]}}